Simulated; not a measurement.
{"formula": "LiSH", "space_group": "Pmc2_1", "property": "refractive index and optical absorption", "method": {"name": "r²SCAN by independent particles, moved to HSE06's gap, without excitons, local fields, phonons or spin–orbit coupling", "program": "dft", "known_error": "In our tests on 54 crystals with direct gaps over 1.2 eV, it missed the refractive index measured below the gap by 3% on average, while Abbe numbers were about a quarter too high, and absorption near the edge was often only half the measured."}, "notes": ["The remaining notes are on the crystal's structure and ground state.", "The gap in r²SCAN is typically 20 to 30% too narrow, by our tests."], "values": {"refractive_index_at_long_wavelengths": 1.76, "electronic_permittivity": 3.08, "refractive_index_at_589_nm": 1.79, "refractive_index_at_589_nm_by_polarisation": {"along a": 1.77, "along b": 1.8, "along c": 1.8}, "birefringence_at_long_wavelengths": 0.038, "birefringence_at_589_nm": 0.036, "abbe_number": 33, "onset_of_direct_absorption_at_1_per_μm_eV": 4.89, "onset_above_band_gap_eV": 0.2, "onset_of_direct_absorption_at_10_per_μm_eV": 6.54, "direct_absorption_at_589_nm_per_μm": 0, "efficiency_of_an_ideal_solar_cell_0.5_μm_thick_by_direct_absorption_percent": 0.0}, "structure": {"cell": {"a": 6.113, "b": 3.928, "c": 7.853}, "sites": [["Li", "4c", 0.25, -0.0004, 0], ["H", "2a", 0, 0.375, 0.2496], ["H", "2b", 0.5, 0.4974, 0.3146], ["S", "2a", 0, 0.0328, 0.2491], ["S", "2b", 0.5, 0.5008, 0.4858]], "relaxed_in": "r²SCAN", "starting_structure": "a calculated one from the Alexandria database"}, "ground_state": {"method": "r²SCAN", "program": "dft", "energy_above_hull_meV_per_atom": 0, "magnetic_order": "none"}, "notes_on_the_results": {"notes": ["Every transition is moved up by 0.71 eV, which makes the least direct gap 4.70 eV, as in HSE06. That is also its band gap.", "The transition across r²SCAN's least direct gap, at Γ, is allowed: its Kane energy 2|p|²/m is 1.05 eV, as a mean over polarisations (3.1 along a, 0.00 along b and 0.00 along c).", "Some polarisation reaches 1 per μm at 4.72 eV, and at 5.55 eV all of them do, a spread of 0.83 eV. By axis, it is first reached at 4.72 eV along a, 5.51 eV along b and 5.55 eV along c.", "Up to 12 eV, the mean ε₂, smoothed by 0.1 eV, has peaks of 5.4 at 7.8 eV and 9.9 at 8.5 eV.", "The onsets share the error of HSE06's gap. In our tests on crystals other than halides to which it gave 4 to 6 eV, HSE06 missed 14 measured band gaps by 0.4 eV on average, nearly always too narrow, and 28 edges of absorption by as much, either way."]}, "run_times": {"this_property": ["HSE06 single point with band energies (12 atoms, 45 k-points, bands at 5 k-points): 11 s on 16 vCPUs (Intel Xeon).", "r²SCAN single point with independent-particle optics (12 atoms, 96 k-points, 48-point k-mesh for the optics, 60 bands, k·p interpolation between the k-points): 53 s on 4 vCPUs (Intel Xeon).", "r²SCAN single point with independent-particle optics (12 atoms, 96 k-points, 1 k-point for the optics, 23 empty bands): 14 s on 4 vCPUs (Intel Xeon).", "Together these used 7.4 vCPU-minutes."]}}